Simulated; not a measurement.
{"conductor": "Cu (fcc)", "grain_boundary": "asymmetric 35.4° boundary (1 -4 1)/(-11 -4 5) (Σ27)", "guest": "O", "series": ["One O atom in each repeat of the asymmetric 35.4° boundary (1 -4 1)/(-11 -4 5) (Σ27) of Cu (fcc)"], "method_of_the_energies": "Plane-wave PAW DFT in our DFT code, at 0 K, without vibrations or spin–orbit coupling. The periodic cell has 230 atoms, and two boundaries about 16 Å apart, which an inversion makes alike. r²SCAN relaxed its atoms (to 0.015 eV/Å, on a coarser mesh, and without the program's test for saddles) and its third vector. The energies are single points on a mesh of 24 k-points in the whole zone, in a single layer along the normal, with a Gaussian smearing of 0.15 eV extrapolated to none, and with the search for lower electronic states on. Those in PBEsol and RPBE are on r²SCAN's structures, scaled evenly to each method's own bulk volume. The plane waves fade out smoothly around 540 eV in r²SCAN, 510 eV in PBEsol and 510 eV in RPBE. The segregation energy is the cost of moving the guest to the boundary from the perfect crystal, so a negative one favours the boundary. In the perfect crystal the guest has the lowest of 3 forms that r²SCAN relaxed, in holes that a learned potential proposed or in an atom's place. That cell is fixed, and has 144 sites and 78 k-points. Any of the host's atoms that are gained or lost count at the bulk's energy. The clean boundary has the same cutoffs and k-points.", "method_of_the_resistance": "Landauer transmission at zero bias between two semi-infinite perfect crystals, from plane-wave PAW DFT in our DFT code, in r²SCAN, PBEsol and LAK (the meta-GGA of Lebeda, Aschebrock and Kümmel), all on one structure. The junction's potential comes from a slab of 332 atoms, with about 15 Å or more of each crystal, k-points that span 38 Å or more, a Gaussian smearing of 0.1 eV and no search for lower electronic states. Each crystal's potential comes from a bulk run of its own. The plane waves fade out smoothly around 540 eV in r²SCAN, 510 eV in PBEsol and 570 eV in LAK. The conductance per area, G, is averaged over the electrons' energies at 300 K, with the atoms at rest, and is summed over 72 inequivalent k-points in r²SCAN, on a fixed mesh of 14×10. With G₁ and G₂ the perfect crystals' ballistic conductances, the specific resistance is 1/G − (1/G₁ + 1/G₂)/2, a formula that takes the arriving electrons' directions to be randomised. 1 fΩ m² is 10⁻¹⁵ Ω m². The junction is one boundary of the periodic cell, cut midway to the next on each side, and not relaxed again. The program's second, refined self-consistent run was left out.", "structure_found_by": "The clean boundary is the lowest that r²SCAN relaxed after a search on learned potentials. The learned potential PET-MAD relaxed one O atom in each of 158 of the boundary's holes, which gave 91 unlike sites that lie within 4 Å of its plane and beside a disturbed atom. This series takes that potential's three lowest, and others spread evenly over its ranks. This one was number 83 from the lowest, and r²SCAN relaxed it, with no annealing. The guests repeat with the cell.", "tests": "For three lone O and C atoms at such boundaries in Ru and Cu, finer meshes at the boundary changed the segregation energy by at most 0.025 eV (2.5%). A finer sum over k-points, with 15 Å of each crystal in place of 11, changed the added resistance by at most 3% of itself. Thicker grains weren't tested with a guest. Without one, grains about 1.7 times as thick changed the resistance by 7% in MoSi2, by 4% in Cu and by under 2% in seven other conductors. On 15 ordered grain boundaries in 11 conductors, 25 Å of each crystal in the slab changed the resistance by at most 0.5%. As a second code, SIESTA with TBtrans repeated 21 of our smaller general boundaries and faults in PBEsol, on the same structures and by the same formula. Of those, 9 had guests, and all were drawn at random. Our DFT code's whole resistance differed from SIESTA's by a median 0.9%, and by at most 19%.", "lab_check": "We found no usable measurement of what a known amount of an impurity adds to a boundary's resistance. On elemental metals' clean boundaries this method missed its lab check, as in earlier studies, since real polycrystals resisted up to several times as much. These energies haven't been compared with measurements.", "geometry": {"chosen": "At random, from the boundaries with unlike planes on the two sides that fit a small periodic cell, are turned by over 15° and lie over 10° from a symmetric one, leaving out those near Σ3 to Σ11. It stands for a general boundary, but isn't a draw from a real film's.", "lower grain": {"plane": "(1 -4 1)", "along_x": "[1 0 -1]"}, "upper grain": {"plane": "(-11 -4 5)", "along_x": "[1 -4 -1]"}, "disorientation_deg": 35.4, "that_smallest_equivalent_rotation's_axis_from_the_boundary's_normal_deg": 18, "sigma": 27, "largest_strain_of_either_grain_in_the_plane_percent": 0.0, "r²SCAN_lattice_constants_A": [3.576, 3.576, 3.576]}, "guests_per_nm2": 1.23, "segregation_energy_eV": {"r²SCAN": -0.26, "PBEsol": -0.26, "RPBE": -0.21}, "resistance": {"r²SCAN": {"specific_resistance_fOhm_m2": 0.296, "conductance_per_fOhm_m2": 0.8472, "perfect_crystal's_ballistic_conductance_per_fOhm_m2": 1.13, "percent_of_channels_reflected": 25.1, "percent_that_must_reflect_for_want_of_a_channel_at_the_same_wavevector_of_this_cell": 3.0, "change_in_the_resistance_on_every_other_k_point_percent": -1.1}, "PBEsol": {"specific_resistance_fOhm_m2": 0.295, "conductance_per_fOhm_m2": 0.8493, "perfect_crystal's_ballistic_conductance_per_fOhm_m2": 1.13, "percent_of_channels_reflected": 25.1, "percent_that_must_reflect_for_want_of_a_channel_at_the_same_wavevector_of_this_cell": 3.0, "change_in_the_resistance_on_every_other_k_point_percent": -1.4}, "LAK": {"specific_resistance_fOhm_m2": 0.301, "conductance_per_fOhm_m2": 0.8423, "perfect_crystal's_ballistic_conductance_per_fOhm_m2": 1.13, "percent_of_channels_reflected": 25.4, "percent_that_must_reflect_for_want_of_a_channel_at_the_same_wavevector_of_this_cell": 3.0, "change_in_the_resistance_on_every_other_k_point_percent": -1.1}}, "its_range_across_methods_as_percent_of_their_mean": 2.0, "resistivity_that_one_such_boundary_across_a_line_every_10_nm_would_add_uOhm_cm": {"r²SCAN": 2.96, "PBEsol": 2.95, "LAK": 3.01}, "the_clean_boundary": {"r²SCAN_energy_J_m2": 1.03, "specific_resistance_fOhm_m2": {"r²SCAN": 0.167, "PBEsol": 0.168, "LAK": 0.171}}, "added_resistance": {"fOhm_m2": {"r²SCAN": 0.129, "PBEsol": 0.128, "LAK": 0.13}, "as_percent_of_the_clean": {"r²SCAN": 77.3, "PBEsol": 76.1, "LAK": 75.9}, "agreement": "Every method has the resistance rise.", "fOhm_m2_on_every_other_k_point": {"r²SCAN": 0.127, "PBEsol": 0.125, "LAK": 0.128}}, "the_boundary": {"about": "In r²SCAN, against the perfect crystal with as many atoms. An atom is disturbed if its dozen or so nearest neighbours lie, as a root mean square, over 0.25 Å from their places on either side. Those counts, the distances and the holes are of the host's atoms alone. A guest's neighbours reach to 1.25 times its shortest bond to another element, allowing for the atoms' sizes.", "guests": [{"height_over_the_boundary's_plane_A": -2.2, "neighbours_A": [["Cu", 1.92], ["Cu", 1.94], ["Cu", 1.94], ["Cu", 2.03], ["Cu", 2.04]], "Voronoi_volume_A3": 8.9, "Bader_charge_e": -1.12}], "the_guest_in_the_bulk": {"sort": "an added atom", "neighbours_A": [["Cu", 1.96], ["Cu", 1.96], ["Cu", 1.97], ["Cu", 1.97], ["Cu", 1.97], ["Cu", 1.97]], "Voronoi_volume_A3": 7.6, "Bader_charge_e": -1.17}, "farthest_that_a_host_atom_moved_A": 1.03, "with_the_guests": {"repeat's_area_A2": 81.4, "excess_volume_A3_per_A2": 0.42, "disturbed_atoms_per_nm2": 55.3, "thickness_of_their_layer_A": 6.9, "change_in_pairs_within_3.05_A_per_nm2": {"Cu–Cu": -14.7}, "shortest_distances_A": {"Cu–Cu": {"here": 2.3, "in_the_bulk": 2.53}}, "roomiest_hole's_distance_to_its_atoms_A": {"here": 2.03, "in_the_bulk": 1.79}}, "clean": {"repeat's_area_A2": 81.4, "excess_volume_A3_per_A2": 0.3, "disturbed_atoms_per_nm2": 46.7, "thickness_of_their_layer_A": 6.3, "change_in_pairs_within_3.05_A_per_nm2": {"Cu–Cu": -11.1}, "shortest_distances_A": {"Cu–Cu": {"here": 2.29, "in_the_bulk": 2.53}}, "roomiest_hole's_distance_to_its_atoms_A": {"here": 1.98, "in_the_bulk": 1.79}}}, "structure": {"repeat_in_the_plane_A": [[7.5851, 0.0, 0.0], [2.5284, 10.727, 0.0]], "lower_crystal": {"fills_the_heights_below_A": -0.211, "vectors_A": [[-2.5284, 0.0, 0.0], [0.0, -10.727, 0.0], [1.2642, -4.1716, 0.4214]], "atoms_A": [["Cu", 3.793, 0.0, 0.0]]}, "atoms_between_A": [["Cu", 6.278, -0.003, -0.029], ["Cu", 3.793, 0.0, 0.0], ["Cu", 1.307, 0.003, 0.029], ["Cu", 7.58, 6.565, 0.451], ["Cu", 2.511, 6.561, 0.456], ["Cu", 5.04, 6.561, 0.463], ["Cu", 6.321, 2.39, 0.792], ["Cu", 1.312, 2.407, 0.832], ["Cu", 3.815, 2.349, 0.836], ["Cu", 7.588, 8.923, 1.297], ["Cu", 5.024, 8.906, 1.331], ["Cu", 2.497, 8.925, 1.339], ["Cu", 6.312, 4.761, 1.614], ["Cu", 3.789, 4.69, 1.646], ["Cu", 1.28, 4.796, 1.672], ["Cu", 7.532, 0.612, 1.928], ["Cu", 5.101, 0.525, 2.114], ["Cu", 2.629, 0.572, 2.164], ["Cu", 6.326, 7.102, 2.548], ["Cu", 3.734, 7.058, 2.586], ["Cu", 8.815, 7.184, 2.622], ["Cu", 7.583, 3.136, 2.854], ["Cu", 2.604, 2.933, 3.013], ["Cu", 5.081, 2.817, 3.018], ["Cu", 6.347, 9.406, 3.37], ["O", 1.085, 0.441, 3.495], ["Cu", 5.068, 5.23, 3.639], ["Cu", 8.804, 9.548, 3.648], ["Cu", 3.754, 9.245, 3.672], ["Cu", 2.483, 5.19, 3.788], ["Cu", 7.58, 5.414, 3.885], ["Cu", 6.948, 1.264, 4.185], ["Cu", 4.584, 0.741, 4.482], ["Cu", 5.112, 7.487, 4.654], ["Cu", 2.363, 7.502, 4.791], ["Cu", 2.259, 1.202, 4.817], ["Cu", 7.53, 7.812, 4.913], ["Cu", 1.087, 3.334, 5.034], ["Cu", 6.172, 3.68, 5.071], ["Cu", 3.683, 3.109, 5.545], ["Cu", 5.475, 9.686, 5.593], ["Cu", 3.929, 5.641, 5.646], ["Cu", 2.879, 10.456, 5.944], ["Cu", 1.377, 5.487, 6.01], ["Cu", 6.522, 5.975, 6.124], ["Cu", 6.003, 1.605, 6.255], ["Cu", 8.133, 9.837, 6.266], ["Cu", 3.734, 8.228, 6.577], ["Cu", 3.779, 0.829, 6.85], ["Cu", 1.622, 1.928, 7.014], ["Cu", 7.335, 3.499, 7.195], ["Cu", 8.486, 7.507, 7.315], ["Cu", 5.082, 4.519, 7.377], ["Cu", 6.34, 8.687, 7.589], ["Cu", 3.017, 6.156, 7.69], ["Cu", 4.393, 10.252, 7.866], ["Cu", 7.27, 0.88, 8.092], ["Cu", 2.928, 3.691, 8.164], ["Cu", 5.109, 2.317, 8.311], ["Cu", 8.482, 5.189, 8.459], ["Cu", 6.357, 6.412, 8.55], ["Cu", 2.213, 9.194, 8.594], ["Cu", 7.636, 10.583, 8.785], ["Cu", 4.348, 7.852, 8.842], ["Cu", 2.992, 1.337, 9.144], ["Cu", 0.901, 2.716, 9.288], ["Cu", 6.41, 4.084, 9.473], ["Cu", 4.295, 5.439, 9.607], ["Cu", 7.656, 8.225, 9.705], ["Cu", 2.151, 6.933, 9.753], ["Cu", 5.607, 9.64, 9.948], ["Cu", 0.937, 0.272, 10.105], ["Cu", 6.4, 1.673, 10.284], ["Cu", 4.25, 3.103, 10.435], ["Cu", 2.16, 4.493, 10.523], ["Cu", 7.647, 5.877, 10.709], ["Cu", 5.578, 7.244, 10.853], ["Cu", 8.911, 9.998, 10.96], ["Cu", 3.445, 8.664, 10.964], ["Cu", 4.298, 0.691, 11.185], ["Cu", 2.165, 2.089, 11.388], ["Cu", 7.657, 3.476, 11.549], ["Cu", 5.547, 4.868, 11.704], ["Cu", 3.432, 6.272, 11.814], ["Cu", 8.898, 7.667, 11.946], ["Cu", 6.828, 9.034, 12.049], ["Cu", 4.728, 10.424, 12.201], ["Cu", 7.655, 1.066, 12.343], ["Cu", 5.543, 2.479, 12.502], ["Cu", 3.42, 3.883, 12.654], ["Cu", 1.326, 5.271, 12.799], ["Cu", 6.809, 6.655, 12.957], ["Cu", 4.706, 8.048, 13.07], ["Cu", 2.589, 9.433, 13.177], ["Cu", 5.551, 0.082, 13.293], ["Cu", 3.447, 1.482, 13.464], ["Cu", 1.327, 2.871, 13.633], ["Cu", 6.808, 4.267, 13.789], ["Cu", 4.691, 5.666, 13.926], ["Cu", 2.586, 7.056, 14.057], ["Cu", 8.068, 8.441, 14.191], ["Cu", 5.974, 9.823, 14.313], ["Cu", 1.338, 0.481, 14.448], ["Cu", 6.808, 1.87, 14.591], ["Cu", 4.699, 3.272, 14.745], ["Cu", 2.585, 4.666, 14.901], ["Cu", 8.067, 6.056, 15.054], ["Cu", 5.958, 7.447, 15.19], ["Cu", 3.854, 8.834, 15.31], ["Cu", 9.336, 10.218, 15.433], ["Cu", 4.705, 0.878, 15.565], ["Cu", 2.596, 2.271, 15.717], ["Cu", 8.07, 3.663, 15.879], ["Cu", 5.958, 5.061, 16.028], ["Cu", 3.847, 6.455, 16.172], ["Cu", 9.327, 7.843, 16.307], ["Cu", 7.226, 9.228, 16.435]], "upper_crystal": {"fills_the_heights_above_A": 16.505, "vectors_A": [[7.5851, 0.0, 0.0], [2.5284, 10.727, 0.0], [-2.107, 1.3905, 0.1405]], "atoms_A": [["Cu", 4.697, -1.499, 16.435]]}}, "run_times": ["relaxations of the guest in the boundary's holes, on the learned potential PET-MAD (230 atoms): 1,070 s on 32 vCPUs (AMD EPYC).", "r²SCAN relaxation of the boundary with its guest, in our DFT code (230 atoms): 17 s on one H200.", "r²SCAN single points of the grains' perfect crystals, in our DFT code, 2 runs (1 atoms): 10 to 14 s each on one H200.", "r²SCAN relaxation of the clean boundary, in our DFT code (228 atoms): 11 s on one H200.", "relaxations of the guest in the perfect crystal's holes, on the learned potential PET-MAD (145 atoms): 118 s on 16 vCPUs (AMD EPYC).", "r²SCAN relaxation of the guest in the perfect crystal, in our DFT code, 3 runs (144 to 145 atoms): 145 to 305 s each on 16 vCPUs (AMD EPYC).", "r²SCAN single point of the perfect supercell, in our DFT code (144 atoms): 45 s on 16 vCPUs (AMD EPYC).", "r²SCAN single point of the guest in the perfect crystal, in our DFT code (145 atoms): 108 s on one H200.", "r²SCAN single point of the perfect supercell, in our DFT code (144 atoms): 127 s on one H200.", "PBEsol relaxation of the bulk, in our DFT code (1 atoms): 6 s on 16 vCPUs (AMD EPYC).", "PBEsol single point of the guest in the perfect crystal, in our DFT code (145 atoms): 56 s on one H200.", "PBEsol single point of the perfect supercell, in our DFT code (144 atoms): 35 s on one H200.", "RPBE relaxation of the bulk, in our DFT code (1 atoms): 6 s on 16 vCPUs (AMD EPYC).", "RPBE single point of the guest in the perfect crystal, in our DFT code (145 atoms): 69 s on one H200.", "RPBE single point of the perfect supercell, in our DFT code (144 atoms): 41 s on one H200.", "r²SCAN single point of the bicrystal with its guests, in our DFT code (230 atoms): 85 s on one H200.", "PBEsol single point of the bicrystal with its guests, in our DFT code (230 atoms): 39 s on one H200.", "PBEsol single points of the grains' perfect crystals, in our DFT code (1 atoms): 10 s on one H200.", "RPBE single point of the bicrystal with its guests, in our DFT code (230 atoms): 67 s on one H200.", "RPBE single points of the grains' perfect crystals, in our DFT code (1 atoms): 10 s on one H200.", "r²SCAN single point of the bicrystal, in our DFT code (228 atoms): 74 s on one H200.", "PBEsol single point of the bicrystal, in our DFT code (228 atoms): 44 s on one H200.", "RPBE single point of the bicrystal, in our DFT code (228 atoms): 41 s on one H200.", "r²SCAN transmission in our DFT code (332 atoms): 208 s on one H100.", "PBEsol transmission in our DFT code, 2 runs (331 to 332 atoms): 165 to 177 s each on one H200.", "LAK transmission in our DFT code, 2 runs (331 to 332 atoms): 230 to 257 s each on one H200.", "r²SCAN transmission in our DFT code (331 atoms): 204 s on one H200.", "r²SCAN relaxation of the boundary with its guests taken out again, in our DFT code (228 atoms): 21 s on one H200."]}